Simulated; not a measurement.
{"formula": "MnFe2Sn3", "space_group": "Cmmm", "property": "Bader charges", "method": {"name": "r²SCAN, with Bader's analysis of the density", "program": "our DFT code", "known_error": "In our tests on over 100 crystals, our DFT code's and VASP's mean charges of an element differed by 0.01 e in the median, and by about 0.3 e at most, in perchlorates, where our DFT code's match a calculation with all the electrons."}, "notes": ["A Bader charge is not an oxidation state: in a salt it's usually smaller, and in an alloy it also counts how the atoms share the space.", "Our own script averages the atoms' charges, and gives any maximum of the density on a bond between two like atoms of a non-metal or metalloid to those atoms.", "Electrons between the atoms, as in an electride, count as an atom's unless the density has a maximum there.", "The values leave out spin–orbit coupling.", "The remaining notes are on the crystal's structure and ground state.", "r²SCAN puts the magnetic metals Cr, Fe and Co too low in energy beside many of their compounds, so one that has been made can seem unstable, most of all where that element is among its competing phases. r²SCAN puts grey tin, the reference for Sn, about 0.1 eV per atom too far below white tin, the metal (against the real difference in Mehl et al., arXiv:2010.07168). So a metal's formation energy can be about 0.1 eV too high for each Sn atom, as our fit to measured intermetallics also finds, with a wide scatter. That changes its energy above the hull only where elemental Sn is a competing phase.", "r²SCAN can give a metal moments that are too large, or that the real one lacks, and can choose the wrong order."], "values": {"mean_charges_e": {"Mn": 0.31, "Fe": -0.02, "Sn": -0.09}, "mean_basin_volumes_Å3": {"Mn": 12.7, "Fe": 13.5, "Sn": 24.1}}, "structure": {"cell": {"a": 5.326, "b": 9.321, "c": 4.519}, "sites": [["Mn", "2a", 0, 0, 0], ["Fe", "4e", 0.25, 0.25, 0], ["Sn", "2b", 0.5, 0, 0], ["Sn", "4j", 0, 0.1681, 0.5]], "relaxed_in": "r²SCAN", "starting_structure": "a calculated one from the Open Quantum Materials Database"}, "ground_state": {"method": "r²SCAN", "program": "our DFT code", "energy_above_hull_meV_per_atom": 40, "magnetic_order": "ferromagnetic"}, "run_times": {"this_property": ["Our DFT code, r²SCAN single point with Bader charges (6 atoms, 768 k-points, spin-polarised): 86 s on 4 vCPUs (AMD EPYC)."]}}